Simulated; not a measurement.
{"material": "amorphous SiO₂/largely crystalline HfO₂ with an oxide layer of 50% Lu and 50% P", "family": "dipole layers between amorphous silica and largely crystalline hafnia", "design": {"dopant": "P", "codopant": "Lu", "share": 50}, "added_cations_1e14_per_cm2": {"Lu": 3.63, "P": 3.63}, "method": "Learned potentials made this structure. NEP89 quenched the two films, and PET-MAD relaxed them, and then, with every mass set to 25 u, melted the middle of the stack at 5000 K, held it at 3200 K for 4.5 ps, cooled it to 1400 K in 9 ps and then to 100 K, and relaxed it. r²SCAN at 500 eV (PAW, Γ point, dipole correction) then relaxed it for up to 12 steps, towards 0.12 eV/Å. Atoms tagged 0 stayed where the potentials put them, and those tagged 2 moved as one body. The undoped stacks' and crystalline oxides' values were calculated beforehand in the DFT code, with the same PAW files. A threshold shift is the vacuum step of a blank, which is the same stack with a layer of HfO₂, less this stack's. In trials with P alone, no chain of bonds joined the silica to the hafnia in 3 of 16 cells. The shift of such a cell is that of two separate faces with the oxide between them, and not of a bonded gate stack.", "check_against_measurements": "This method missed its check: for six elements, differences between mean shifts were 0.32 V off, where 0.25 was allowed and predicting no change gives 0.44. That supports a large change's direction, and not its size. The other quantities are unchecked. No measured shift was compared for Lu. No measured shift was compared for P.", "limits": "There is no silicon channel, gate metal or fixed charge, and the layer was put at the interface by hand. The potentials have no explicit long-range electrostatics. PET-MAD's energies favour large dipoles more than r²SCAN's do, so it probably exaggerates differences between layers. The slab's free faces can set its gap. The melt's height is fixed by an assumed volume for each oxide, which the added thickness mostly repeats.", "note": "This is one small glass. Its step scatters from glass to glass by 0.6 to 1.2 V, depending on the layer, so only the mean of many is a prediction. A state's shares are as the DFT code divides it among the atoms, and another division would give other shares.", "zero_of_the_shifts": "The blank only adds HfO₂ to HfO₂, which should shift nothing, yet its vacuum step lies 0.26 ± 0.05 V from that of the stack with no layer, for an unknown cause. So the zero of these shifts is unsure by about that much, and those from the blank were mostly more negative than the measured ones.", "threshold_shift_of_all_cells_V": {"mean": -0.295, "standard_error": 0.094, "cells": 126, "mean_from_the_stack_with_no_layer": -0.034}, "r2SCAN": {"vacuum_step_hafnia_less_silica_eV": -2.061, "slab_gap_eV": 3.638, "highest_filled_state_shares": {"Si": 0.03, "O": 0.91, "Hf": 0.01, "P": 0.0, "Lu": 0.05}, "lowest_empty_state_shares": {"Si": 0.0, "O": 0.4, "Hf": 0.6, "P": 0.0, "Lu": 0.0}, "threshold_shift_V": 0.456, "largest_force_left_eV_per_angstrom": 0.834, "dopants": {"Lu": {"effective_coordination_number": 5.45, "oxygen_bond_angstrom": 2.207, "share_of_its_oxygens_on_Si": 0.17, "share_of_its_oxygens_on_Hf": 0.56}, "P": {"effective_coordination_number": 3.95, "oxygen_bond_angstrom": 1.537, "share_of_its_oxygens_on_Si": 0.25, "share_of_its_oxygens_on_Hf": 0.38}}, "Si_O_Si_bridges": 44, "oxygens_on_one_Si": 9, "O_O_bonds": 0}, "structure_from_the_learned_potentials": {"cell_angstrom": [10.5, 10.5, 30.0], "elements": "Si Si O O Si O O Si O Si Si Si O O O O Si Si O O O O Si O O O O O Si O Si O O O O O Si O Si O Si O O O O O O O O O Si O Si Si Si Si O Si O O O O O Si Si O O O O O O Si O Hf O Hf O O O O O O O O O Hf O Hf Hf O O O O O O Hf Hf O Hf Hf O O O O O O Hf Hf O Hf Hf Hf O O Hf O Hf O O Hf O Hf O O Hf Hf O Hf O O O O O O Hf O O O O Hf O Hf O O P O P O O O Lu O Lu O O O O O Lu O O O P O O O Lu P", "tags": "011000010001101000101101010110100101011010111000000101110001111011010101222121111121211212211212111121122221112122212222222212112221112211221111111111111111111111111111", "positions_angstrom": [[4.136, 7.156, 6.504], [8.196, 9.205, 13.1], [7.545, 2.029, 10.903], [8.192, 3.64, 8.822], [0.783, 10.255, 6.156], [3.46, 0.611, 9.188], [5.888, 6.121, 8.723], [4.24, 6.385, 11.751], [10.328, 5.417, 8.101], [1.398, 2.364, 6.65], [1.23, 7.497, 6.075], [6.07, 6.932, 14.154], [9.208, 9.084, 11.834], [1.045, 3.868, 6.226], [2.304, 4.164, 10.499], [9.166, 0.664, 9.021], [3.33, 0.616, 7.581], [4.938, 7.411, 9.12], [5.062, 7.036, 12.915], [4.761, 0.127, 7.042], [6.422, 2.581, 13.231], [2.523, 7.871, 17.303], [5.347, 4.935, 7.701], [3.045, 0.038, 11.618], [4.253, 4.158, 8.61], [7.098, 10.244, 15.704], [7.31, 9.97, 7.257], [1.177, 6.34, 10.089], [10.482, 9.103, 10.814], [4.71, 5.647, 6.385], [8.591, 3.154, 10.37], [0.608, 2.029, 8.031], [0.932, 1.259, 5.521], [0.616, 0.024, 10.21], [3.703, 7.352, 8.063], [4.761, 4.97, 11.118], [5.804, 9.42, 7.325], [4.121, 2.49, 10.761], [9.679, 4.227, 12.876], [8.168, 1.87, 6.876], [0.044, 1.338, 9.422], [9.794, 10.191, 6.752], [7.39, 0.095, 12.861], [5.492, 0.567, 11.337], [2.72, 6.152, 12.202], [0.265, 6.257, 5.632], [1.03, 7.616, 7.705], [5.348, 8.243, 6.257], [2.071, 10.156, 7.174], [5.714, 8.797, 8.829], [7.937, 3.423, 7.249], [10.133, 2.575, 10.362], [8.584, 0.428, 7.499], [4.049, 0.892, 10.685], [3.876, 3.957, 10.193], [1.611, 5.397, 11.302], [6.418, 3.913, 7.072], [10.377, 4.962, 6.539], [2.784, 7.264, 5.647], [4.331, 7.486, 10.576], [1.31, 8.714, 11.759], [8.654, 4.251, 11.558], [10.172, 2.833, 13.47], [0.256, 6.779, 8.87], [6.698, 1.368, 12.12], [9.014, 5.1, 14.069], [2.973, 2.084, 6.951], [9.995, 8.043, 9.651], [0.846, 8.879, 5.305], [0.456, 5.055, 12.314], [8.918, 4.305, 6.294], [6.029, 3.595, 14.485], [3.531, 0.286, 24.631], [10.151, 7.284, 23.168], [6.017, 2.034, 22.867], [9.916, 3.39, 19.079], [6.015, 5.533, 22.875], [6.036, 2.017, 18.911], [7.967, 3.459, 19.894], [5.558, 0.43, 21.011], [5.237, 6.925, 20.757], [3.394, 9.452, 19.855], [0.766, 9.032, 22.875], [5.862, 4.857, 18.728], [0.764, 5.534, 22.881], [1.726, 5.264, 20.506], [6.135, 5.232, 14.256], [2.238, 2.035, 24.259], [4.116, 3.533, 19.289], [8.78, 3.783, 24.636], [8.74, 2.039, 22.672], [9.135, 9.581, 16.886], [0.591, 9.432, 18.988], [3.493, 2.041, 22.675], [0.829, 0.391, 21.142], [10.151, 3.784, 23.164], [1.841, 2.11, 20.8], [0.001, 6.875, 16.197], [9.07, 5.622, 15.949], [4.99, 0.1, 19.124], [6.016, 9.033, 22.872], [8.407, 0.484, 20.734], [8.927, 4.186, 17.467], [3.492, 9.032, 22.679], [3.529, 3.783, 24.634], [8.738, 5.533, 22.679], [2.237, 5.532, 24.264], [1.635, 9.106, 20.669], [7.048, 9.945, 18.682], [9.018, 10.224, 19.044], [2.237, 9.032, 24.263], [0.676, 8.524, 17.081], [8.78, 0.286, 24.626], [8.778, 7.284, 24.637], [7.486, 9.032, 24.26], [8.162, 6.282, 20.136], [10.154, 0.284, 23.159], [6.338, 3.782, 24.685], [3.488, 5.533, 22.677], [7.488, 2.035, 24.256], [3.528, 7.283, 24.632], [4.904, 0.284, 23.161], [6.341, 0.286, 24.685], [1.088, 3.782, 24.691], [6.457, 5.445, 20.656], [7.486, 5.532, 24.262], [4.488, 3.043, 14.823], [7.052, 1.853, 20.913], [1.091, 0.285, 24.685], [1.088, 7.286, 24.695], [6.338, 7.284, 24.688], [4.877, 8.964, 17.806], [1.396, 9.917, 15.934], [2.237, 7.174, 20.594], [4.9, 3.783, 23.16], [8.74, 9.03, 22.677], [7.542, 6.629, 16.404], [9.492, 1.565, 18.503], [0.766, 2.035, 22.872], [4.901, 7.282, 23.162], [5.374, 7.782, 15.362], [6.993, 3.476, 17.843], [3.124, 5.306, 19.043], [9.189, 1.266, 15.641], [3.731, 2.333, 16.023], [6.831, 3.339, 15.88], [8.603, 10.39, 15.648], [9.16, 9.58, 14.411], [10.199, 7.532, 20.968], [10.457, 5.71, 19.305], [3.533, 9.198, 15.837], [1.144, 0.286, 13.13], [0.619, 1.485, 14.727], [1.405, 3.143, 19.055], [2.926, 3.785, 21.042], [5.48, 3.684, 21.034], [4.145, 3.159, 17.266], [9.221, 7.878, 18.663], [6.797, 8.515, 16.973], [3.464, 1.601, 19.62], [7.379, 7.855, 13.56], [2.975, 9.107, 13.672], [9.504, 6.872, 19.76], [4.148, 0.863, 16.241], [2.257, 2.446, 15.69], [0.163, 3.669, 21.07], [3.799, 7.414, 19.021], [2.13, 9.768, 12.617]]}, "structure_after_r2SCAN": {"cell_angstrom": [10.5, 10.5, 30.0], "elements": "Si Si O O Si O O Si O Si Si Si O O O O Si Si O O O O Si O O O O O Si O Si O O O O O Si O Si O Si O O O O O O O O O Si O Si Si Si Si O Si O O O O O Si Si O O O O O O Si O Hf O Hf O O O O O O O O O Hf O Hf Hf O O O O O O Hf Hf O Hf Hf O O O O O O Hf Hf O Hf Hf Hf O O Hf O Hf O O Hf O Hf O O Hf Hf O Hf O O O O O O Hf O O O O Hf O Hf O O P O P O O O Lu O Lu O O O O O Lu O O O P O O O Lu P", "tags": "011000010001101000101101010110100101011010111000000101110001111011010101222121111121211212211212111121122221112122212222222212112221112211221111111111111111111111111111", "positions_angstrom": [[4.136, 7.156, 6.504], [8.162, 9.302, 12.924], [7.579, 2.059, 10.809], [8.192, 3.64, 8.822], [0.783, 10.255, 6.156], [3.46, 0.611, 9.188], [5.888, 6.121, 8.723], [4.336, 6.359, 11.79], [10.328, 5.417, 8.101], [1.398, 2.364, 6.65], [1.23, 7.497, 6.075], [6.184, 6.998, 14.24], [9.204, 9.24, 11.694], [1.045, 3.868, 6.226], [2.288, 4.245, 10.506], [9.166, 0.664, 9.021], [3.33, 0.616, 7.581], [4.938, 7.411, 9.12], [5.141, 6.961, 12.976], [4.761, 0.127, 7.042], [6.377, 2.651, 13.053], [2.322, 8.016, 17.226], [5.347, 4.935, 7.701], [3.172, -0.129, 11.577], [4.253, 4.158, 8.61], [7.033, 10.474, 15.526], [7.31, 9.97, 7.257], [1.287, 6.444, 10.025], [10.481, 9.113, 10.713], [4.71, 5.647, 6.385], [8.647, 3.166, 10.332], [0.608, 2.029, 8.031], [0.932, 1.259, 5.521], [0.687, -0.008, 10.094], [3.703, 7.352, 8.063], [4.784, 4.924, 11.132], [5.804, 9.42, 7.325], [3.969, 2.479, 10.8], [9.801, 4.269, 12.746], [8.168, 1.87, 6.876], [0.056, 1.326, 9.398], [9.794, 10.191, 6.752], [7.385, 0.211, 12.778], [5.528, 0.618, 11.187], [2.786, 6.198, 12.208], [0.265, 6.257, 5.632], [1.03, 7.616, 7.705], [5.348, 8.243, 6.257], [2.071, 10.156, 7.174], [5.714, 8.797, 8.829], [7.937, 3.423, 7.249], [10.175, 2.565, 10.344], [8.584, 0.428, 7.499], [4.038, 0.887, 10.663], [3.849, 3.962, 10.203], [1.662, 5.527, 11.275], [6.418, 3.913, 7.072], [10.377, 4.962, 6.539], [2.784, 7.264, 5.647], [4.401, 7.455, 10.601], [1.271, 8.691, 11.69], [8.71, 4.276, 11.505], [10.448, 2.913, 13.232], [0.256, 6.779, 8.87], [6.692, 1.429, 11.989], [9.078, 4.962, 14.047], [2.973, 2.084, 6.951], [9.94, 8.002, 9.628], [0.846, 8.879, 5.305], [0.416, 5.318, 12.234], [8.918, 4.305, 6.294], [5.971, 3.579, 14.341], [3.475, 0.406, 24.405], [10.094, 7.403, 22.942], [5.961, 2.154, 22.642], [9.653, 3.701, 18.983], [5.958, 5.653, 22.649], [5.925, 2.103, 18.817], [7.822, 3.716, 19.996], [5.39, 0.516, 20.811], [5.175, 7.012, 20.516], [3.107, 9.652, 19.596], [0.709, 9.152, 22.649], [5.858, 4.885, 18.502], [0.707, 5.654, 22.655], [1.669, 5.457, 20.49], [6.122, 5.186, 14.286], [2.182, 2.154, 24.034], [4.091, 3.706, 19.103], [8.723, 3.902, 24.41], [8.684, 2.159, 22.446], [9.038, 9.812, 16.693], [0.264, 9.696, 18.728], [3.437, 2.161, 22.45], [0.667, 0.497, 20.944], [10.094, 3.904, 22.939], [1.648, 2.165, 20.401], [-0.046, 7.048, 15.792], [8.974, 5.865, 15.718], [4.796, 0.238, 18.933], [5.959, 9.153, 22.646], [8.271, 0.637, 20.53], [8.691, 4.596, 17.364], [3.435, 9.152, 22.453], [3.472, 3.903, 24.408], [8.681, 5.653, 22.453], [2.18, 5.652, 24.038], [1.328, 9.235, 20.358], [6.922, 10.034, 18.485], [8.798, 10.594, 18.729], [2.18, 9.152, 24.037], [0.501, 8.676, 16.836], [8.723, 0.406, 24.4], [8.722, 7.404, 24.412], [7.43, 9.152, 24.034], [8.093, 6.477, 19.866], [10.098, 0.404, 22.933], [6.282, 3.902, 24.46], [3.432, 5.653, 22.452], [7.431, 2.154, 24.03], [3.472, 7.403, 24.407], [4.847, 0.404, 22.935], [6.284, 0.406, 24.46], [1.032, 3.902, 24.466], [6.429, 5.529, 20.399], [7.429, 5.652, 24.037], [4.428, 2.978, 14.647], [6.903, 1.98, 20.718], [1.034, 0.405, 24.46], [1.032, 7.406, 24.469], [6.281, 7.404, 24.462], [4.771, 9.05, 17.688], [1.282, 10.075, 15.754], [2.172, 7.357, 20.503], [4.844, 3.903, 22.934], [8.684, 9.15, 22.452], [7.336, 6.913, 15.67], [8.612, 2.037, 18.13], [0.71, 2.155, 22.646], [4.844, 7.401, 22.936], [5.24, 7.996, 15.248], [6.965, 3.396, 17.594], [2.987, 5.428, 18.89], [9.151, 1.435, 15.321], [3.706, 2.392, 15.914], [6.75, 3.132, 15.714], [8.545, 10.569, 15.399], [9.117, 9.652, 14.268], [10.105, 7.743, 20.61], [10.443, 5.782, 19.165], [3.444, 9.255, 15.725], [1.208, 0.328, 12.949], [0.684, 1.501, 14.568], [0.843, 2.7, 18.697], [2.716, 3.826, 20.718], [5.31, 3.845, 20.848], [4.188, 3.292, 17.093], [9.24, 7.762, 18.145], [6.671, 8.738, 16.729], [3.349, 1.783, 19.313], [7.334, 7.991, 13.322], [2.876, 9.033, 13.633], [9.445, 6.983, 19.432], [4.096, 0.921, 16.246], [2.224, 2.535, 15.659], [0.096, 3.878, 20.857], [3.681, 7.552, 18.894], [2.129, 9.718, 12.522]]}, "run_times": ["melt and quench of 2 cells with the learned potential PET-MAD, 64 runs (168 atoms): 2,691 to 5,800 s each on 4 vCPUs (AMD EPYC, Intel Xeon).", "r²SCAN relaxation, 128 runs (168 atoms): 142 to 1,393 s each on 16 vCPUs (AMD EPYC, Intel Xeon).", "HSE06 single point, 4 runs (168 atoms): 432 to 876 s each on 16 vCPUs (AMD EPYC, Intel Xeon)."]}